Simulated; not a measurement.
{"formula": "Hf2Ti3Si4", "space_group": "P2_1/c", "property": "plasma frequency and Fermi velocity", "method": {"name": "r²SCAN", "program": "The DFT code and BoltzTraP2 26.3.1", "known_error": "In our tests on 28 metals, its plasma frequencies missed the measured ones by 13% in the median and were mostly too high, most of all in the magnets Fe and FeSn, at 1.7 and 2.6 times the measured."}, "notes": ["BoltzTraP2 interpolated the bands from 568 irreducible k-points. The sums over the Fermi surface are at 300 K, without spin–orbit coupling. The plasma frequency is Drude's, unscreened. All electrons are taken to have one mean free path λ, which isn't calculated. Correlations that make electrons heavier are left out."], "values": {"plasma_frequency_eV": 2.99, "rms_fermi_velocity_1e5_m_per_s": 3.23, "resistivity_times_mean_free_path_1e-16_ohm_m2": 18.6, "lowest_plasma_frequency_eV": 2.64, "highest_plasma_frequency_eV": 3.39, "resistivity_times_mean_free_path_along_best_axis_1e-16_ohm_m2": 14.3, "resistivity_times_mean_free_path_along_worst_axis_1e-16_ohm_m2": 23.5}, "structure": {"cell": {"a": 6.78, "b": 6.775, "c": 6.593, "beta": 109.1}, "sites": [["Hf", "4e", 0.309, 0.1721, 0.4355], ["Ti", "2a", 0, 0, 0], ["Ti", "4e", 0.249, 0.6783, 0.2545], ["Si", "4e", 0.0084, 0.1256, 0.6307], ["Si", "4e", 0.4219, 0.5346, 0.6416]], "relaxed_in": "r²SCAN", "starting_structure": "a calculated one from the Alexandria database"}, "ground_state": {"method": "r²SCAN", "program": "dft", "energy_above_hull_meV_per_atom": 0, "magnetic_order": "none"}, "notes_on_the_results": {"notes": ["The plasma frequency is 3.39 eV at 11° from a, 2.90 along b and 2.64 at 11° from the normal to the ab plane, with a root mean square of 2.99. On their own k-mesh, these sums have 0.52 states per eV and atom at the Fermi level.", "The resistivity times λ is 14.3 × 10⁻¹⁶ Ω m² at 11° from a, 20.3 along b and 23.5 at 11° from the normal to the ab plane, with a harmonic mean of 18.6."]}, "run_times": {"this_property": ["r²SCAN single point with band energies, 5 runs (18 atoms, 150 k-points): from 19 s (bands at 87 k-points) to 38 s (bands at 568 k-points) on 16 vCPUs (AMD EPYC), summing to 2.6 min.", "BoltzTraP2, band interpolation and Boltzmann transport, 3 runs (18 atoms, 8 bands): from 4 s (87 irreducible k-points) to 5 s (216 irreducible k-points) on 4 vCPUs (AMD EPYC), summing to 13 s.", "Together these used 43 vCPU-minutes."]}}